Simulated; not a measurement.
{"formula": "CsLiRuF6", "space_group": "P312", "property": "Mössbauer parameters", "of": {"nucleus": "99Ru"}, "method": {"name": "r²SCAN", "program": "dft", "known_error": "In our tests its isomer shifts missed 11 measured ones by 0.06 mm/s on average, of a range of 1.9."}, "notes": ["The parameters are for atoms at rest. Velocities are for the γ ray of 89.4 keV. The coupling is eQVzz, for the excited level's tabulated quadrupole moment Q of +231 mb (Stone, IAEA, INDC(NDS)-0833, 2021).", "The hyperfine field rests on the calculated magnetic order, leaves out its orbital and dipolar parts, which can be as large, and isn't given as a value. In our tests on two oxides, with parallel spins, it was 0.9 and 2.9 times the measured one.", "The isomer shift is against Ru metal, from the density at the nucleus by a straight line that is fitted to the measured shifts of 11 sites. Four of those are complex ions, which we calculated in salts of our own choice. We haven't compared this nucleus's calculated couplings with measured ones.", "The gradients are those of the magnetic state, whose order, uneven filling of the orbitals or slight distortion can give a site a gradient or an asymmetry that the structure's symmetry forbids.", "The gradient at Ru depends on how its open d shell is filled, which spin–orbit coupling, left out here, can change. In our tests on four salts of Fe with nearly degenerate d orbitals, the splittings were mostly 1.6 to 3 times too large.", "The remaining notes are on the crystal's structure and ground state.", "r²SCAN can choose the wrong magnetic order, or give one to a crystal that really has none."], "caution": "The crystal's structure or ground state is in some doubt; see the notes after the results.", "values": {"sites": {"Ru": {"isomer_shift_mm_per_s": -0.33, "quadrupole_coupling_mm_per_s": -1.96, "Vzz_1e21_V_per_m2": -25.3, "asymmetry": 0, "Vzz_axis": "along c", "contact_hyperfine_field_T": null}}}, "structure": {"cell": {"a": 5.287, "c": 6.569}, "sites": [["Cs", "1a", 0, 0, 0], ["Li", "1d", "1/3", "2/3", 0.5], ["Ru", "1f", "2/3", "1/3", 0.5], ["F", "6l", 0.3788, 0.0152, 0.6625]], "relaxed_in": "r²SCAN", "starting_structure": "a calculated one from the Alexandria database"}, "ground_state": {"method": "r²SCAN", "program": "dft", "energy_above_hull_meV_per_atom": 32, "magnetic_order": "ferromagnetic", "kind_of_order_is_decided_in_this_method": false}, "notes_on_the_results": {"notes": ["At Ru the calculation gives a contact hyperfine field of −42.9 T, counted as positive along the crystal's net spin moment.", "By Löwdin's projections, Ru's d orbitals hold 5.86 electrons, and dxy + dx²−y² − (dxz + dyz)/2 − dz² is −0.69, with z along the axis of Vzz. These counts move charge from anions to cations, so they compare only between sites with like neighbours, and to about 0.03 electron. A positive imbalance makes Vzz more positive, but uneven p orbitals, which aren't counted, often outweigh it.", "The remaining notes are on the crystal's structure and ground state.", "The magnetic order is undecided, since the lowest states are too close to rank with confidence.", "Without a U, the gap in r²SCAN of a compound with moments on an open d shell can be several times too narrow.", "The ground state leaves out spin–orbit coupling, which is strong on Ru, and can change or remove the moments, and with them the order and any gap."]}, "run_times": {"this_property": ["r²SCAN single point with electric field gradients (9 atoms, 294 k-points, spin-polarised): 22 s on 4 vCPUs (Intel Xeon).", "r²SCAN single point (9 atoms, 294 k-points, spin-polarised): 30 s on 4 vCPUs (Intel Xeon).", "Together these used 3.5 vCPU-minutes."]}}